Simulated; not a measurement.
{"material": "AlN with Mg on 8.33% of the cation sites and Ti on 8.33% of the cation sites, as a (0001) film at 0% biaxial strain", "series": ["AlN with 4 X on cation sites and 4 Ti on cation sites, in a cell of 48 formula units, as a film at 0% strain: the element X changes", "AlN with 4 Mg on cation sites and 4 X on cation sites, in a cell of 48 formula units, as a film at 0% strain: the element X changes", "AlN with n Mg on cation sites and n Ti on cation sites, in a cell of 48 formula units, as a film at 0% strain: the number n changes", "AlN with 4 Mg on cation sites and 4 Ti on cation sites, in a cell of 48 formula units, as a film: the strain changes"], "method": "Plane-wave PAW DFT in our DFT code, with static nuclei, in a neutral periodic cell of 48 formula units, Al40Mg4Ti4N48. Structures were searched with the learned potential PET-MAD, which also proposed the steps, and relaxed on r²SCAN+rVV10's forces at the k-point (¼, ¼, ¼). Values in r²SCAN, PBEsol and LDA are each relaxed again in that functional, on its own lattice, and HSE06's are single points on the r²SCAN+rVV10 structures. Energies, gaps and charges are taken on four k-points that include Γ, after a search for lower electronic states, which also tries spin in the main method, and in the others if the gap is narrow. A gap is between the last filled and the first empty level there, a defect's included. The smooth cutoff is centred at 570 eV, or 510 eV in HSE06. The film is a bulk cell with no surfaces, whose plane is held at this strain from the same composition's stress-free wurtzite phase (positive is tensile). Its height is free. The cations are in one fixed quasi-random arrangement. Coordinations are Hoppe's effective ones, with their weighted bond lengths. The layered structure is the wurtzite's own cell, relaxed with each column's mean buckling held at zero, so it needn't be a minimum. Two cells' levels are lined up by the mean electrostatic potential at their N atoms. There is no vibrational, surface or interface energy.", "known_errors": ["The checks against measurements give mean differences, for r²SCAN+rVV10 unless another method is named. Our marks were set beforehand. A value's is in brackets, and changes between compositions or stresses have to be within 50% of their size, with 80% going the right way.", "The lattice constant a, against AlScN and GaScN films: 0.8% off on 13 values (mark 1%); the changes are 31% off; 9 of 9 go the right way. This met our marks.", "The ratio c/a, against AlScN, AlBN, GaScN and ZnMgO films: 0.9% off on 20 values (mark 1.5%); the changes are 33% off; 12 of 12 go the right way. This met our marks.", "The HSE06 gap, against AlScN, AlBN, AlYN and ZnMgO films: 12% off on 13 values (mark 10%); the changes are 39% off; 7 of 8 go the right way. This missed our marks.", "The dopant's share past which rock salt is lower than wurtzite, against where it first appears in films: 33% off on 4 values (mark 25%). This missed our marks. It's 49% against 35 to 40% in AlScN, 37% against 58% in ZnMgO, and 19% against 30% in AlCrN.", "Other dopants weren't checked, nor the effects of vacancies or strain.", "VASP's r²SCAN+rVV10 differs by 1% on 7 energies (of 339 meV per formula unit on average).", "In undoped crystals, on 33 energies (of 350 meV per formula unit on average), the differences from the RPA are 3% for r²SCAN+rVV10, 5% for r²SCAN, 9% for PBEsol, 6% for LDA and 4% for HSE06.", "A doped cell's stress-free phases are searched twice, the second time harder. So a lower form may remain.", "Another quasi-random arrangement of the dopants changed 36 energies between phases by 5% on average, and 27 meV per formula unit at most."], "energy_over_the_wurtzite_phase_meV_per_formula_unit": {"layered hexagonal (held flat)": {"r²SCAN+rVV10": 318.7, "r²SCAN": 325.5, "PBEsol": 283.0, "LDA": 283.9, "HSE06": 316.1, "methods_agree_on_the_sign": "yes"}}, "lowest_of_these": {"r²SCAN+rVV10": "wurtzite", "r²SCAN": "wurtzite", "PBEsol": "wurtzite", "LDA": "wurtzite", "HSE06": "wurtzite"}, "changes": {"from": "AlN with Mg on 8.33% of the cation sites and Ti on 8.33% of the cation sites, stress-free", "the layered hexagonal (held flat) phase's energy over the wurtzite phase's, in meV per formula unit": {"r²SCAN+rVV10": 187.1, "r²SCAN": 183.2, "PBEsol": 181.7, "LDA": 190.7, "HSE06": 184.0, "methods_agree_on_the_sign": "yes"}, "the wurtzite phase's gap, in eV": {"r²SCAN+rVV10": 0.0, "r²SCAN": 0.0, "PBEsol": 0.0, "LDA": 0.0, "HSE06": 0.0, "methods_agree_on_the_sign": "too close to tell"}, "the wurtzite phase's last filled and first empty levels, in eV": {"HSE06": [0.0, 0.0]}}, "phases": {"wurtzite": {"search": "PET-MAD relaxed 17 starts, of which 17 kept this phase, and r²SCAN+rVV10 refined 1.", "r²SCAN+rVV10": {"a_A": 3.147, "c_A": 4.979, "c_over_a": 1.582, "mean_u": 0.3849, "least_and_most_buckling_of_a_column_A": [0.44, 0.63], "volume_per_cation_site_A3": 21.35, "by_element": {"Al": {"coordination": 4.0, "bond_A": 1.891, "bader_charge_e": 2.5}, "Mg": {"coordination": 4.0, "bond_A": 2.043, "bader_charge_e": 1.69}, "Ti": {"coordination": 3.9, "bond_A": 1.923, "bader_charge_e": 2.05}, "N": {"coordination": 3.9, "bond_A": 1.902, "bader_charge_e": -2.39}}, "mean_stress_in_the_plane_GPa": 0.0}, "r²SCAN": {"a_A": 3.151, "c_A": 4.987}, "PBEsol": {"a_A": 3.156, "c_A": 4.983}, "LDA": {"a_A": 3.131, "c_A": 4.941}, "gap_eV": {"r²SCAN+rVV10": 2.28, "r²SCAN": 2.28, "PBEsol": 1.98, "LDA": 1.97, "HSE06": 3.21}}, "layered hexagonal (held flat)": {"r²SCAN+rVV10": {"a_A": 3.147, "c_A": 4.403, "c_over_a": 1.399, "mean_u": 0.5, "least_and_most_buckling_of_a_column_A": [0.0, 0.0], "volume_per_cation_site_A3": 18.88, "by_element": {"Al": {"coordination": 3.6, "bond_A": 1.836, "bader_charge_e": 2.53}, "Mg": {"coordination": 4.0, "bond_A": 1.966, "bader_charge_e": 1.7}, "Ti": {"coordination": 4.0, "bond_A": 1.899, "bader_charge_e": 2.05}, "N": {"coordination": 3.7, "bond_A": 1.849, "bader_charge_e": -2.42}}, "mean_stress_in_the_plane_GPa": -31.1}, "r²SCAN": {"a_A": 3.151, "c_A": 4.418}, "PBEsol": {"a_A": 3.156, "c_A": 4.401}, "LDA": {"a_A": 3.131, "c_A": 4.352}, "gap_eV": {"r²SCAN+rVV10": 1.32, "r²SCAN": 1.33, "PBEsol": 1.03, "LDA": 1.0, "HSE06": 2.22}, "last_filled_and_first_empty_levels'_shifts_from_the_wurtzite_phase_eV": {"HSE06": [1.17, 0.17]}}}, "r²SCAN+rVV10_structure_of_the_wurtzite_phase": {"cell_A": [[9.441, 0.0, 0.0], [0.0, 10.902, 0.0], [0.0, 0.0, 9.958]], "fractional_positions": {"Al": "0.9995 0.9992 0.9990; 0.1668 0.2478 0.9982; 0.0026 0.1637 0.2511; 0.1639 0.4101 0.2509; 0.9999 0.9990 0.5020; 0.1663 0.2464 0.5028; 0.9992 0.1661 0.7505; 0.1641 0.4129 0.7494; 0.0027 0.5005 0.9954; 0.1642 0.7524 0.9972; 0.0003 0.6680 0.2543; 0.1645 0.9217 0.2520; 0.9985 0.5011 0.5055; 0.1602 0.7557 0.5039; 0.9999 0.6682 0.7500; 0.1652 0.9185 0.7520; 0.3334 0.9988 0.9973; 0.5009 0.2506 0.9994; 0.3328 0.1671 0.2500; 0.4995 0.4088 0.2498; 0.4996 0.2450 0.5029; 0.3346 0.1626 0.7515; 0.3324 0.4969 0.0023; 0.4993 0.7517 0.9940; 0.5025 0.9255 0.2540; 0.5036 0.7562 0.5037; 0.4991 0.9175 0.7513; 0.8324 0.2493 0.9948; 0.6648 0.1628 0.2526; 0.6679 0.9989 0.5026; 0.8335 0.2458 0.5029; 0.6653 0.1664 0.7505; 0.8341 0.4170 0.7517; 0.6645 0.4994 0.9932; 0.8368 0.7517 0.9952; 0.8336 0.9224 0.2535; 0.6696 0.4997 0.5054; 0.8366 0.7530 0.5039; 0.6699 0.6690 0.7497; 0.8357 0.9172 0.7512", "Mg": "0.3323 0.0013 0.5002; 0.5012 0.4130 0.7487; 0.3325 0.6696 0.7526; 0.6674 0.0007 0.9956", "Ti": "0.3305 0.6688 0.2377; 0.3311 0.4980 0.4948; 0.8355 0.4142 0.2460; 0.6693 0.6697 0.2470", "N": "0.9990 0.0014 0.1907; 0.1643 0.2491 0.1895; 0.9993 0.1662 0.4413; 0.1576 0.4144 0.4402; 0.9994 0.0028 0.6918; 0.1654 0.2481 0.6933; 0.9994 0.1670 0.9420; 0.1671 0.4156 0.9422; 0.0037 0.5019 0.1907; 0.1604 0.7528 0.1920; 0.9983 0.6639 0.4424; 0.1540 0.9126 0.4366; 0.9999 0.4994 0.6943; 0.1549 0.7562 0.6904; 0.0011 0.6647 0.9428; 0.1650 0.9169 0.9452; 0.3327 0.0004 0.1928; 0.5017 0.2472 0.1923; 0.3318 0.1805 0.4357; 0.5077 0.4157 0.4414; 0.3310 0.9981 0.7044; 0.4990 0.2371 0.6880; 0.3334 0.1676 0.9447; 0.4975 0.4187 0.9562; 0.3310 0.4940 0.2010; 0.5025 0.7555 0.1915; 0.3327 0.6728 0.4358; 0.5111 0.9129 0.4392; 0.3204 0.4947 0.6769; 0.5120 0.7534 0.6890; 0.3313 0.6640 0.9666; 0.4899 0.9105 0.9399; 0.6692 0.0008 0.2014; 0.8343 0.2477 0.1914; 0.6687 0.1670 0.4427; 0.8346 0.4154 0.4391; 0.6697 0.9999 0.6945; 0.8344 0.2520 0.6920; 0.6669 0.1797 0.9378; 0.8351 0.4186 0.9462; 0.6641 0.4987 0.1914; 0.8377 0.7522 0.1918; 0.6696 0.6653 0.4384; 0.8347 0.9160 0.4439; 0.6792 0.5061 0.6904; 0.8350 0.7504 0.6923; 0.6681 0.6668 0.9459; 0.8456 0.9107 0.9382"}}, "run_times": ["one phase's search with PET-MAD, and its r²SCAN+rVV10 relaxations in our DFT code, 2 runs (96 atoms): 142 to 218 s each on 4 vCPUs (AMD EPYC).", "one phase's r²SCAN+rVV10 relaxations in our DFT code as a clamped film, with starts and steps from PET-MAD (96 atoms): 141 s on 4 vCPUs (AMD EPYC).", "one route's r²SCAN+rVV10 relaxations and elastic bands in our DFT code, with starts and steps from PET-MAD (96 atoms): 629 s on 4 vCPUs (AMD EPYC).", "r²SCAN+rVV10 single points in our DFT code, with a search for lower electronic states and Bader charges (96 atoms): 237 s on 16 vCPUs (AMD EPYC).", "the phases, bands and saddle relaxed again in r²SCAN, in our DFT code, with steps from PET-MAD (96 atoms): 924 s on 8 vCPUs (Intel Xeon).", "r²SCAN single points in our DFT code, with a search for lower electronic states (96 atoms): 617 s on 8 vCPUs (Intel Xeon).", "the phases, bands and saddle relaxed again in PBEsol, in our DFT code, with steps from PET-MAD (96 atoms): 342 s on 8 vCPUs (Intel Xeon).", "PBEsol single points in our DFT code, with a search for lower electronic states (96 atoms): 49 s on 8 vCPUs (Intel Xeon).", "the phases, bands and saddle relaxed again in LDA, in our DFT code, with steps from PET-MAD (96 atoms): 887 s on 8 vCPUs (Intel Xeon).", "LDA single points in our DFT code, with a search for lower electronic states (96 atoms): 73 s on 8 vCPUs (Intel Xeon).", "HSE06 single points in our DFT code, with a search for lower electronic states (96 atoms): 1,128 s on 16 vCPUs (AMD EPYC)."]}